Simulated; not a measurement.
{"formula": "La4Rh4O11", "space_group": "Pm", "property": "Bader charges", "method": {"name": "r²SCAN, with Bader's analysis of the density", "program": "our DFT code", "known_error": "In our tests on over 100 crystals, our DFT code's and VASP's mean charges of an element differed by 0.01 e in the median, and by about 0.3 e at most, in perchlorates, where our DFT code's match a calculation with all the electrons."}, "notes": ["Sites are numbered by element in the order of the structure's list, and are given only where an element's atoms differ by 0.05 e or more.", "A Bader charge is not an oxidation state: in a salt it's usually smaller, and in an alloy it also counts how the atoms share the space.", "Our own script averages the atoms' charges, and gives any maximum of the density on a bond between two like atoms of a non-metal or metalloid to those atoms."], "caution": "The crystal's structure or ground state is in some doubt; see the notes after the results.", "values": {"mean_charges_e": {"La": 2.11, "Rh": 1.08, "O": -1.16}, "charges_of_unlike_sites_e": {"La1": 2.16, "La2": 2.17, "La3": 2.07, "La4": 2.07, "Rh1": 1.31, "Rh2": 0.85}, "mean_basin_volumes_Å3": {"La": 17.4, "Rh": 13.3, "O": 11.2}}, "structure": {"cell": {"a": 5.487, "b": 7.77, "c": 5.782, "beta": 90.21}, "sites": [["La", "1a", 0, 0, 0], ["La", "1a", 0.4714, 0, 0.5058], ["La", "1b", 0.4886, 0.5, 0.6335], ["La", "1b", 0.9536, 0.5, 0.1336], ["Rh", "2c", 0.4788, 0.2528, 0.0682], ["Rh", "2c", 0.9835, 0.27, 0.5689], ["O", "1a", 0.5805, 0, 0.0922], ["O", "1a", 0.9009, 0, 0.5873], ["O", "1b", 0.3724, 0.5, 0.045], ["O", "2c", 0.1744, 0.2097, 0.2678], ["O", "2c", 0.2871, 0.2079, 0.7674], ["O", "2c", 0.6696, 0.3021, 0.3718], ["O", "2c", 0.7833, 0.3051, 0.8653]], "relaxed_in": "r²SCAN", "starting_structure": "a calculated one from the Open Quantum Materials Database"}, "ground_state": {"method": "r²SCAN", "program": "our DFT code", "energy_above_hull_meV_per_atom": 94, "magnetic_order": "none"}, "notes_on_the_results": {"notes": ["The remaining notes are on the crystal's structure and ground state.", "In r²SCAN, a gap as narrow as this crystal's is often half the real one, or less."]}, "run_times": {"this_property": ["Our DFT code, r²SCAN single point with Bader charges (19 atoms, 150 k-points): 27 s on 16 vCPUs (AMD EPYC)."]}}